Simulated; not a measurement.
{"formula": "ScZr2In", "space_group": "I4/mmm", "property": "magnetic moments under pressure", "method": {"name": "r²SCAN, from cells of slightly less and more volume with the shape and atoms relaxed, at 0 K", "program": "dft", "known_error": "In our tests of r²SCAN on three strongly magnetic metals, the net moment's fall with pressure was within 12% of the measured one in two of them, but three times too small in YFe₂, and in 29 crystals whose d ln m/d ln V was 1 or more, another meta-GGA found no magnetic order in half, and typically differed by a factor of two in the rest."}, "caution": "The crystal's structure or ground state is in some doubt; see the notes after the results.", "values": {"log_moment_slope_with_log_volume": 1.09, "hydrostatic_bulk_modulus_GPa": 87.1}, "structure": {"cell": {"a": 4.367, "c": 9.447}, "sites": [["Sc", "2a", 0, 0, 0], ["Zr", "4d", 0, 0.5, 0.25], ["In", "2b", 0, 0, 0.5]], "relaxed_in": "r²SCAN", "starting_structure": "a calculated one from the Alexandria database"}, "ground_state": {"method": "r²SCAN", "program": "dft", "energy_above_hull_meV_per_atom": 30, "magnetic_order": "antiferromagnetic"}, "notes_on_the_results": {"notes": ["With 2% less and more volume (steps of 0.02 in ln V), and the shape and atoms relaxed, in the same magnetic order, the pressure changes by +1.81 and −1.68 GPa, which is a bulk modulus of 87.1 GPa. Each 1% of volume changes a by 0.30% and c by 0.39%.", "The integral of the spin density's size, which is 0.22 μB per atom, changes by −2.27% when squeezed and by +2.10% when stretched, so d ln m/d ln V is 1.09.", "The remaining notes are on the crystal's structure and ground state.", "DFT often gives a metal weak moments that the real one lacks, so this one's may not be real."]}, "run_times": {"this_property": ["r²SCAN relaxation in a fixed cell, 5 runs (8 atoms, 486 k-points, spin-polarised, 1 step): 15 to 19 s each on 16 vCPUs (AMD EPYC), summing to 83 s."]}}